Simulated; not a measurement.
{"formula": "Zr9VO20", "space_group": "P1", "property": "Bader charges", "method": {"name": "r²SCAN+U (U = 1 eV on V), with Bader's analysis of the density", "program": "our DFT code", "known_error": "In our tests on over 100 crystals, our DFT code's and VASP's mean charges of an element differed by 0.01 e in the median, and by about 0.3 e at most, in perchlorates, where our DFT code's match a calculation with all the electrons."}, "notes": ["Sites are numbered by element in the order of the structure's list, and are given only where an element's atoms differ by 0.05 e or more.", "A Bader charge is not an oxidation state: in a salt it's usually smaller, and in an alloy it also counts how the atoms share the space.", "Our own script averages the atoms' charges, and gives any maximum of the density on a bond between two like atoms of a non-metal or metalloid to those atoms.", "The remaining notes are on the crystal's structure and ground state.", "r²SCAN+U can choose the wrong magnetic order, or give one to a crystal that really has none.", "A U can give moments to a compound with one d electron that really has none, as it does the metal SrVO₃, and VO₂, whose ions really pair."], "caution": "The crystal's structure or ground state is in some doubt; see the notes after the results.", "structure": {"cell": {"a": 6.427, "b": 6.939, "c": 8.3, "alpha": 80.92, "beta": 84.92, "gamma": 72.43}, "sites": [["Zr", "1a", 0, 0, 0], ["Zr", "1a", 0.0318, 0.4813, 0.9491], ["Zr", "1a", 0.2327, 0.2732, 0.5598], ["Zr", "1a", 0.3909, 0.594, 0.2152], ["Zr", "1a", 0.4432, 0.0791, 0.1481], ["Zr", "1a", 0.5786, 0.4105, 0.8057], ["Zr", "1a", 0.616, 0.8955, 0.7501], ["Zr", "1a", 0.7966, 0.1853, 0.4125], ["Zr", "1a", 0.8362, 0.6796, 0.3468], ["V", "1a", 0.1647, 0.7742, 0.6116], ["O", "1a", 0.0112, 0.8168, 0.8068], ["O", "1a", 0.0296, 0.6595, 0.1347], ["O", "1a", 0.1173, 0.0344, 0.4837], ["O", "1a", 0.1146, 0.2124, 0.1082], ["O", "1a", 0.1905, 0.6266, 0.431], ["O", "1a", 0.2198, 0.4663, 0.7364], ["O", "1a", 0.3006, 0.051, 0.7471], ["O", "1a", 0.3212, 0.8562, 0.054], ["O", "1a", 0.4003, 0.4161, 0.0213], ["O", "1a", 0.42, 0.2582, 0.34], ["O", "1a", 0.4631, 0.692, 0.6561], ["O", "1a", 0.5148, 0.8125, 0.3076], ["O", "1a", 0.596, 0.2236, 0.6202], ["O", "1a", 0.6412, 0.0562, 0.9395], ["O", "1a", 0.7165, 0.4556, 0.2483], ["O", "1a", 0.7084, 0.6231, 0.8981], ["O", "1a", 0.8078, 0.0145, 0.2203], ["O", "1a", 0.8095, 0.8597, 0.5361], ["O", "1a", 0.9042, 0.2719, 0.8514], ["O", "1a", 0.9103, 0.41, 0.5064]], "relaxed_in": "r²SCAN+U (U = 1 eV on V)", "starting_structure": "a calculated one from the Alexandria database"}, "values": {"mean_charges_e": {"Zr": 2.68, "V": 2.23, "O": -1.32}, "charges_of_unlike_sites_e": {"O1": -1.26, "O2": -1.36, "O3": -1.25, "O4": -1.32, "O5": -1.3, "O6": -1.32, "O7": -1.27, "O8": -1.3, "O9": -1.36, "O10": -1.37, "O11": -1.23, "O12": -1.29, "O13": -1.36, "O14": -1.35, "O15": -1.32, "O16": -1.31, "O17": -1.36, "O18": -1.34, "O19": -1.3, "O20": -1.33}, "mean_basin_volumes_Å3": {"Zr": 10.1, "V": 7.3, "O": 12.5}}, "ground_state": {"method": "r²SCAN+U", "program": "our DFT code", "energy_above_hull_meV_per_atom": 48, "magnetic_order": "ferromagnetic", "kind_of_order_is_decided_in_this_method": false}, "notes_on_the_results": {"notes": ["The remaining notes are on the crystal's structure and ground state.", "The magnetic order is undecided, since the lowest states are too close to rank with confidence."]}, "run_times": {"this_property": ["Our DFT code, r²SCAN+U single point with Bader charges (30 atoms, 120 k-points, spin-polarised): 99 s on 16 vCPUs (AMD EPYC)."]}}